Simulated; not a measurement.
{"formula": "ErAgPb", "space_group": "P-62m", "property": "phonon spectrum", "method": {"name": "harmonic phonons by finite displacements in r²SCAN", "program": "Our DFT code for the forces and phonopy 4.13 for the interpolation, with our own scripts for the force constants and sums", "known_error": "In our tests on crystals that r²SCAN makes metals without moments, the entropy at 298 K was typically 2% from the measured one and at worst 13% too low (13 crystals), the highest optical frequency at Γ, without any longitudinal shift, typically 4% and at worst 14% (14), and the zone's boundary wasn't tested."}, "notes": ["The force constants are from frozen waves at 6 distinct wavevectors, on a superlattice that is at least 14 Å across. The softest waves were calculated again with more k-points.", "The electrons are smeared by 0.15 eV, which weakens any anomaly that comes from the Fermi surface.", "The sums over the modes are given whether or not the crystal survives to each temperature, and leave out anharmonicity, thermal expansion and the electrons' part.", "The sums also lack the part of the 4f electrons that are held in the core.", "The k-points can move a metal's low modes far: in our tests a denser mesh raised one by half in one metal, and made a large imaginary one real in another.", "An instability that the Fermi surface causes between the calculated wavevectors could be missed, as could a weak one to a uniform strain.", "The Debye temperature is that of a Debye spectrum with the same mean frequency, and can lie far from the usual one, which rests on the sound waves.", "The dispersion's lines are in the reciprocal axes of the conventional cell, and run from Γ up to the wave that doubles the primitive cell. A point with * is interpolated, which is least sure for the lowest branches, and can make a real mode imaginary.", "The vibrations are calculated without spin–orbit coupling, which can shift them with such heavy atoms.", "Our tests of these vibrations against measurement had no crystal with a partly filled 4f shell in the core.", "The remaining notes are on the crystal's structure and ground state.", "A real form can lie above another if it is made at high pressure or temperature. DFT can also misrank two forms, as r²SCAN puts rutile above anatase, and hcp Co above bcc.", "Er is calculated as trivalent, with its 4f electrons held in the core, so their moment and levels are left out. Its PAW file is pslibrary's, regenerated with an added f projector that was set by agreement with VASP.", "The ground state's values with spin–orbit coupling are our DFT code's without it, plus the changes that VASP finds in r²SCAN, since our DFT code can't add it with our PAW files that hold 4f electrons in the core."], "caution": "Some of these results are doubtful; see the notes after them.", "structure": {"cell": {"a": 7.456, "c": 4.486}, "sites": [["Er", "3f", 0.4267, 0, 0], ["Ag", "3g", 0.7527, 0, 0.5], ["Pb", "1a", 0, 0, 0], ["Pb", "2d", "1/3", "2/3", 0.5]], "relaxed_in": "r²SCAN", "starting_structure": "a calculated one from the Materials Project"}, "values": {"has_imaginary_modes": false, "highest_frequency_cm-1": 154, "optical_frequencies_at_gamma_cm-1": [23, 50, 50, 65, 72, 72, 74, 74, 87, 87, 88, 88, 91, 92, 111, 111, 119, 121, 124, 131, 132, 132, 138, 138], "frequencies_at_zone_boundary_cm-1": {"L": [12, 33, 37, 49, 51, 57, 68, 69, 73, 77, 78, 78, 88, 89, 94, 96, 104, 108, 115, 115, 120, 121, 128, 128, 132, 138, 153], "M": [23, 32, 39, 42, 47, 56, 61, 67, 73, 74, 79, 81, 85, 88, 90, 91, 96, 111, 112, 116, 116, 120, 129, 133, 135, 137, 139], "A": [37, 37, 40, 40, 64, 64, 64, 69, 69, 73, 73, 87, 90, 90, 91, 91, 91, 107, 108, 116, 116, 127, 127, 133, 141, 141, 148]}, "dispersion_cm-1": {"(ζ, 0, 0)": {"ζ = 0": [0, 0, 0, 23, 50, 50, 65, 72, 72, 74, 74, 87, 87, 88, 88, 91, 92, 111, 111, 119, 121, 124, 131, 132, 132, 138, 138], "ζ = 1/4*": [19, 21, 32, 39, 44, 47, 64, 71, 72, 73, 76, 76, 88, 89, 90, 91, 104, 106, 111, 117, 118, 123, 130, 133, 135, 137, 139], "ζ = 1/2": [23, 32, 39, 42, 47, 56, 61, 67, 73, 74, 79, 81, 85, 88, 90, 91, 96, 111, 112, 116, 116, 120, 129, 133, 135, 137, 139]}, "(ζ, ζ, 0)": {"ζ = 0": [0, 0, 0, 23, 50, 50, 65, 72, 72, 74, 74, 87, 87, 88, 88, 91, 92, 111, 111, 119, 121, 124, 131, 132, 132, 138, 138], "ζ = 1/3*": [24, 37, 37, 38, 54, 54, 64, 64, 74, 74, 80, 86, 86, 87, 89, 89, 99, 99, 116, 116, 119, 119, 129, 132, 136, 136, 139], "ζ = 1/2": [23, 32, 39, 42, 47, 56, 61, 67, 73, 74, 79, 81, 85, 88, 90, 91, 96, 111, 112, 116, 116, 120, 129, 133, 135, 137, 139]}, "(0, 0, ζ)": {"ζ = 0": [0, 0, 0, 23, 50, 50, 65, 72, 72, 74, 74, 87, 87, 88, 88, 91, 92, 111, 111, 119, 121, 124, 131, 132, 132, 138, 138], "ζ = 1/4": [33, 33, 42, 42, 48, 56, 64, 64, 73, 76, 76, 80, 89, 89, 91, 93, 93, 100, 113, 113, 126, 126, 130, 130, 139, 139, 142], "ζ = 1/2": [37, 37, 40, 40, 64, 64, 64, 69, 69, 73, 73, 87, 90, 90, 91, 91, 91, 107, 108, 116, 116, 127, 127, 133, 141, 141, 148]}}, "density_of_states": {"bin_width_cm-1": 10, "percent_of_modes": [0, 1, 3, 7, 6, 4, 7, 13, 9, 10, 5, 11, 9, 11, 2, 1]}, "mean_frequency_cm-1": 89, "mean_frequency_by_element_cm-1": {"Er": 86, "Ag": 89, "Pb": 91}, "debye_temperature_of_the_mean_frequency_K": 170, "widest_gap_cm-1": 0, "zero_point_energy_meV_per_atom": 16.5, "vibrational_free_energy_meV_per_atom": {"50 K": 15, "100 K": 6, "200 K": -27, "298 K": -72, "600 K": -254, "1000 K": -557}, "vibrational_entropy_J_per_K_mol_atoms": {"50 K": 10.1, "100 K": 23.0, "200 K": 39.0, "298 K": 48.7, "600 K": 66.0, "1000 K": 78.7}, "isochoric_heat_capacity_J_per_K_mol_atoms": {"50 K": 14.9, "100 K": 21.5, "200 K": 24.0, "298 K": 24.5, "600 K": 24.8, "1000 K": 24.9}, "isochoric_specific_heat_at_298_K_J_per_g_K": 0.152, "mean_on_site_force_constant_N_per_m": {"Er": 80, "Ag": 58, "Pb": 121}, "rms_displacement_along_one_axis_at_298_K_Å": {"Er": 0.101, "Ag": 0.135, "Pb": 0.105}, "rms_displacement_along_one_axis_at_0_K_Å": {"Er": 0.037, "Ag": 0.047, "Pb": 0.035}, "rms_displacement_by_axis_at_298_K_Å": {"Er": {"c": 0.094, "perpendicular to c": 0.105}, "Ag": {"c": 0.163, "perpendicular to c": 0.118}, "Pb": {"c": 0.096, "perpendicular to c": 0.109}}}, "ground_state": {"method": "r²SCAN", "program": "our DFT code", "energy_above_hull_meV_per_atom": 23, "magnetic_order_without_4f_moments": "none"}, "notes_on_the_results": {"notes": ["The zone's boundary is listed only where a wave doubles the cell. The softest mode there has 44% of its kinetic energy on Pb, 29% on Ag and 27% on Er. Pb moves furthest.", "The spectrum has no gap wider than 6 cm⁻¹.", "It's calculated as a metal, without LO–TO splitting, so if the real crystal has a gap, the top of each band of modes may be too low.", "The remaining notes are on the crystal's structure and ground state.", "The crystal lies 23 meV per atom above another structure of this formula, one built by analogy with a form of HoAgPb, in space group P6_3mc."]}, "run_times": {"this_property": ["Our DFT code, r²SCAN single point (9 atoms, 576 k-points): 96 s on 4 vCPUs (Intel Xeon).", "Our DFT code, r²SCAN single point, 48 runs: from 42 s (9 atoms, 1,600 k-points) to 11 min (36 atoms, 144 k-points) on 16 vCPUs (Intel Xeon), summing to 3.7 h.", "phonopy, phonon spectrum and thermal properties from given force constants (9 atoms): 2 s on 4 vCPUs (AMD EPYC).", "phonopy, phonon density of states from given force constants (9 atoms): 1 s on 4 vCPUs (AMD EPYC).", "phonopy, phonon dispersion from given force constants (9 atoms): 2 s on 4 vCPUs (AMD EPYC).", "Together these used 60 vCPU-hours."]}}